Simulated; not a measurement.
{"formula": "Li11Nb12O36", "space_group": "P1", "property": "refractive index and optical absorption", "method": {"name": "r²SCAN by independent particles, moved to HSE06's gap, without excitons, local fields, phonons or spin–orbit coupling", "program": "dft", "known_error": "We have no test on magnets, and in our tests on 54 other crystals with direct gaps over 1.2 eV, it missed the refractive index measured below the gap by 3% on average."}, "notes": ["The onsets share the error of HSE06's gap. We have no test on such magnets, and in our tests on 44 magnetic insulators of 3d metals HSE06 missed the measured gap by 0.7 eV on average.", "Coordinates of k are in the reciprocal axes of the conventional cell.", "The remaining notes are on the crystal's structure and ground state.", "Where the moments lie on non-metals, the gap in r²SCAN can be far narrower than a hybrid functional's.", "r²SCAN can choose the wrong magnetic order, or give one to a crystal that really has none."], "caution": "Some of these results are doubtful; see the notes after them.", "values": {"refractive_index_at_long_wavelengths": 2.15, "electronic_permittivity": 4.62, "refractive_index_at_589_nm": 2.22, "refractive_index_at_589_nm_by_polarisation": {"at 41° from b": 2.16, "at 5° from a": 2.23, "at 34° from c": 2.27}, "birefringence_at_long_wavelengths": 0.091, "birefringence_at_589_nm": 0.112, "abbe_number": null, "onset_of_direct_absorption_at_1_per_μm_eV": 2.82, "onset_above_band_gap_eV": 0.45, "onset_of_direct_absorption_at_10_per_μm_eV": 5.52, "direct_absorption_at_589_nm_per_μm": 0, "efficiency_of_an_ideal_solar_cell_0.5_μm_thick_by_direct_absorption_percent": 6.5}, "structure": {"cell": {"a": 5.169, "b": 5.494, "c": 25.488, "alpha": 86.64, "beta": 90.07, "gamma": 62.09}, "sites": [["Li", "1a", 0, 0, 0], ["Li", "1a", -0.0077, 0.005, 0.5006], ["Li", "1a", -0.0035, 1.002, 0.7509], ["Li", "1a", 0.1273, 0.7815, 0.2389], ["Li", "1a", 0.3279, 0.3345, 0.8339], ["Li", "1a", 0.3283, 0.3373, 0.5845], ["Li", "1a", 0.3366, 0.3385, 0.0834], ["Li", "1a", 0.3289, 0.3378, 0.3347], ["Li", "1a", 0.6601, 0.6698, 0.6676], ["Li", "1a", 0.6654, 0.667, 0.9177], ["Li", "1a", 0.6614, 0.6739, 0.4191], ["Nb", "1a", 0.0679, 0.9153, 0.1189], ["Nb", "1a", 0.0391, 0.9147, 0.8707], ["Nb", "1a", 0.0379, 0.9179, 0.6211], ["Nb", "1a", 0.0353, 0.9205, 0.3705], ["Nb", "1a", 0.3695, 0.2504, 0.7042], ["Nb", "1a", 0.3803, 0.247, 0.9535], ["Nb", "1a", 0.3698, 0.2531, 0.4547], ["Nb", "1a", 0.441, 0.2099, 0.2034], ["Nb", "1a", 0.7114, 0.5777, 0.2905], ["Nb", "1a", 0.7245, 0.5789, 0.0382], ["Nb", "1a", 0.7064, 0.5826, 0.7875], ["Nb", "1a", 0.7011, 0.5855, 0.5378], ["O", "1a", 0.1038, 0.5398, 0.4077], ["O", "1a", 0.1074, 0.5306, 0.9065], ["O", "1a", 0.1478, 0.3149, 0.0137], ["O", "1a", 0.1419, 0.3235, 0.5143], ["O", "1a", 0.1962, -0.0075, 0.4305], ["O", "1a", 0.1977, -0.0152, 0.9304], ["O", "1a", 0.2908, 0.0797, 0.1381], ["O", "1a", 0.2815, 0.0712, 0.6385], ["O", "1a", 0.3061, 0.74, 0.5552], ["O", "1a", 0.321, 0.7363, 0.0573], ["O", "1a", 0.3262, 0.5366, 0.1617], ["O", "1a", 0.3548, 0.5339, 0.6568], ["O", "1a", 0.4491, 0.8699, 0.2427], ["O", "1a", 0.4384, 0.866, 0.7401], ["O", "1a", 0.4804, 0.6593, 0.3495], ["O", "1a", 0.4769, 0.6535, 0.8472], ["O", "1a", 0.5302, 0.3202, 0.7639], ["O", "1a", 0.5159, 0.3462, 0.2652], ["O", "1a", 0.6152, 0.405, 0.4723], ["O", "1a", 0.6174, 0.4018, 0.9716], ["O", "1a", 0.6419, 0.0695, 0.888], ["O", "1a", 0.6421, 0.0775, 0.3884], ["O", "1a", 0.6928, 0.8642, 0.9889], ["O", "1a", 0.6875, 0.8683, 0.4902], ["O", "1a", 0.7774, 0.2013, 0.0748], ["O", "1a", 0.77, 0.2019, 0.5738], ["O", "1a", 0.8089, -0.0117, 0.6807], ["O", "1a", 0.8373, -0.0064, 0.1827], ["O", "1a", 0.8624, 0.6556, 0.5975], ["O", "1a", 0.8828, 0.6614, 0.0935], ["O", "1a", 0.9568, 0.7378, 0.3061], ["O", "1a", 0.9496, 0.7358, 0.8049], ["O", "1a", 0.9743, 0.4039, 0.7217], ["O", "1a", 1.0038, 0.3891, 0.2272], ["O", "1a", 1.0271, 0.2096, 0.3246], ["O", "1a", 1.023, 0.1985, 0.8232]], "relaxed_in": "r²SCAN", "starting_structure": "a calculated one from the Materials Project"}, "ground_state": {"method": "r²SCAN", "program": "dft", "energy_above_hull_meV_per_atom": 29, "magnetic_order": "ferromagnetic", "kind_of_order_is_decided_in_this_method": false}, "notes_on_the_results": {"notes": ["Every transition is moved up by 1.40 eV, which makes the least direct gap 2.54 eV, as in HSE06. The band gap in HSE06 is 2.37 eV, and without phonons nothing is absorbed between the two.", "The transition across r²SCAN's least direct gap, at the zone-boundary point k = (0, 0.5, 0.5), is weak: its Kane energy 2|p|²/m is 0.01 eV, as a mean over polarisations. No transition at that point up to 3.0 eV higher has a mean Kane energy of 1 eV.", "Some polarisation reaches 1 per μm at 2.69 eV, and at 3.11 eV all of them do, a spread of 0.42 eV. The first polarisation lies at 28° from b and the last at 43° from b, 63° apart.", "Up to 10 eV, the mean ε₂, smoothed, has peaks of 0.44 at 3.2 eV and 9.4 at 7.0 eV.", "The mean index rises by 0.0701 from 656 to 486 nm, for an Abbe number of 17.4, which doesn't count, since the crystal absorbs at or near those wavelengths.", "Sunlight (AM1.5G) offers 8.0 mA/cm² above the band gap of 2.37 eV, of which a film 500 nm thick on a mirror, with no reflection at its front, absorbs 3.5 by direct transitions. With only the radiative loss of a perfect absorber with that gap, a film's efficiency would be 6.5%. That is as uncertain as the absorption near the edge.", "The shift exceeds the gap that it corrects, so the strength of the absorption near the edge is uncertain. Where that absorption is strong, the index is uncertain too, even at long wavelengths. In a magnet one shift for all transitions is crude, and those within an ion's own shell, which colour many such crystals, are missing.", "The remaining notes are on the crystal's structure and ground state.", "The crystal's relaxation moved far from the starting structure.", "The magnetic order is undecided, since the lowest states are too close to rank with confidence."]}, "run_times": {"this_property": ["HSE06 single point with band energies (59 atoms, 16 k-points, bands at 4 k-points, spin-polarised): 3.9 min on 32 vCPUs (AMD EPYC).", "r²SCAN single point with independent-particle optics, 2 runs (59 atoms, 98 k-points, spin-polarised): 9.8 min (1 k-point for the optics, 132 empty bands) and 90 min (210 empty bands) on 16 vCPUs (AMD EPYC).", "Together these used 29 vCPU-hours."]}}